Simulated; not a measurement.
{"formula": "BaCdS2", "space_group": "Pnma", "property": "relaxed structure and formation energy", "method": {"name": "r²SCAN+rVV10", "program": "dft", "known_error": "On compounds with a large volume per atom in our tests, it missed measured formation enthalpies by 0.06 eV per atom and volumes by 1.7% on average. Its competing phases and elements may have used any of our builds. Put on one zero, their energies agreed within 0.13 meV per atom in nine of ten, but about one magnetic run in fifty ended in another state."}, "notes": ["A learned potential took the relaxation's first steps, and DFT finished it. No distortion of lower symmetry was looked for, except any that an order of spins or orbitals brings, so the crystal may be unstable against one.", "The hull is built from a list of measured and predicted phases of these elements, in the same method. Most of those were relaxed by a learned potential and then loosely by DFT, which in a few left the potential's cell as it was.", "A label such as S1 counts that element's sites, in the structure's order.", "The formation energy is relative to bcc Ba, hcp Cd and orthorhombic S₈.", "The gap in r²SCAN+rVV10 is typically 20 to 30% too narrow, by our tests."], "caution": "Some of these results are doubtful; see the notes after them.", "structure": {"cell": {"a": 7.244, "b": 4.19, "c": 13.868}, "sites": [["Ba", "4c", 0.1297, 0.25, 0.1419], ["Cd", "4c", 0.3864, 0.25, 0.8915], ["S", "4c", 0.1113, 0.25, 0.7453], ["S", "4c", 0.2327, 0.25, 0.4762]], "relaxed_in": "r²SCAN+rVV10", "before_relaxation": {"source": "a measured one from the Crystallography Open Database", "space_group": "Pnma", "cell": {"a": 7.278, "b": 4.167, "c": 13.919}, "sites": [["Ba", "4c", 0.1343, 0.25, 0.1424], ["Cd", "4c", 0.3774, 0.25, 0.8911], ["S", "4c", 0.1012, 0.25, 0.7424], ["S", "4c", 0.2387, 0.25, 0.475]]}}, "values": {"formation_energy_eV_per_atom": -1.634, "energy_above_hull_meV_per_atom": 12, "cohesive_energy_eV_per_atom": 4.06, "band_gap_eV": 2.11, "gap_is_direct": true, "least_direct_gap_eV": 2.11, "density_g_per_cm3": 4.95, "volume_Å3_per_atom": 26.31, "magnetic_order": "none", "dimensions_of_bonding": 3, "is_polar": false, "nearest_neighbours_Å": {"Cd–S": 2.5, "Ba–S": 3.14}, "neighbours": {"Ba": "7 S at 3.14 to 3.31 Å", "Cd": "5 S at 2.50 to 3.11 Å [distorted CdS₅ trigonal bipyramid]", "S1": "2 Cd at 2.50 and 2.84 Å (176° apart) and 4 Ba (2 at 3.14 and 2 at 3.16 Å)", "S2": "3 Cd (2 at 2.55 and 1 at 3.11 Å, the nearest two 110° apart) and 3 Ba (2 at 3.26 and 1 at 3.31 Å)"}, "shortest_distances_of_other_pairs_Å": {"Ba–Cd": 3.94}, "lowest_mixture_of_other_formulas": [{"formula": "Ba2CdS3", "space_group": "Pnma", "share_of_atoms": 0.75, "formation_energy_eV_per_atom": -1.934, "structure_is_from": "the Materials Project"}, {"formula": "CdS", "space_group": "P6_3mc", "share_of_atoms": 0.25, "formation_energy_eV_per_atom": -0.786, "structure_is_from": "the Materials Project"}], "energy_above_that_mixture_meV_per_atom": 12}, "measured": ["Measured at an unlisted temperature: a = 7.278 Å, b = 4.167 Å and c = 13.919 Å (Iglesias et al., Journal of Solid State Chemistry 9, 6, 1974; COD 1540139). The relaxed volume is 0.3% smaller. In the measured cell, the relaxed fractional coordinates put every atom within 0.09 Å of its measured place.", "Measured: volume 26.38 Å³/atom (diffraction)."], "notes_on_the_results": {"notes": ["Through its 7 S, Ba shares faces with 2 Ba, edges with 4 Ba and 7 Cd, and corners with 4 Ba and 3 Cd. Through its 5 S, Cd shares edges with 7 Ba and 2 Cd, and corners with 3 Ba and 4 Cd (Cd–S–Cd 110 to 176°).", "Learned potentials relaxed some other structures of this formula and put them higher, and DFT didn't calculate them, so one may still be lower.", "No moments survive from a start with parallel spins.", "The band gap is direct, at Γ."]}, "run_times": {"relaxation_and_ground_state": ["r²SCAN+rVV10 single point (16 atoms, 24 k-points, spin-polarised): 21 s on 4 vCPUs (AMD EPYC).", "r²SCAN+rVV10 single point (16 atoms, 135 k-points): 12 s on 16 vCPUs (AMD EPYC).", "r²SCAN+rVV10 relaxation (16 atoms, 24 k-points, 6 steps): 15 s on 16 vCPUs (AMD EPYC).", "r²SCAN+rVV10 single point with band energies (16 atoms, 24 k-points, bands at 44 k-points): 12 s on 16 vCPUs (AMD EPYC).", "r²SCAN+rVV10 single point with band energies (16 atoms, 24 k-points, bands at 4 k-points): 16 s on 4 vCPUs (AMD EPYC).", "Together these used 13 vCPU-minutes."]}}